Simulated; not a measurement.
{"formula": "Sr2YSe3", "space_group": "P-3m1", "property": "Bader charges", "method": {"name": "r²SCAN+rVV10, with Bader's analysis of the density", "program": "our DFT code", "known_error": "In our tests on over 100 crystals, our DFT code's and VASP's mean charges of an element differed by 0.01 e in the median, and by about 0.3 e at most, in perchlorates, where our DFT code's match a calculation with all the electrons."}, "notes": ["Sites are numbered by element in the order of the structure's list, and are given only where an element's atoms differ by 0.05 e or more.", "A Bader charge is not an oxidation state: in a salt it's usually smaller, and in an alloy it also counts how the atoms share the space.", "Our own script averages the atoms' charges, and gives any maximum of the density on a bond between two like atoms of a non-metal or metalloid to those atoms.", "Electrons between the atoms, as in an electride, count as an atom's unless the density has a maximum there."], "values": {"mean_charges_e": {"Sr": 1.45, "Y": 1.78, "Se": -1.56}, "charges_of_unlike_sites_e": {"Se1": -1.52, "Se2": -1.58}, "mean_basin_volumes_Å3": {"Sr": 19.0, "Y": 16.7, "Se": 37.0}}, "structure": {"cell": {"a": 4.247, "c": 10.604}, "sites": [["Sr", "2d", "1/3", "2/3", 0.3273], ["Y", "1a", 0, 0, 0], ["Se", "1b", 0, 0, 0.5], ["Se", "2d", "1/3", "2/3", 0.8493]], "relaxed_in": "r²SCAN+rVV10", "starting_structure": "a calculated one from the Open Quantum Materials Database"}, "ground_state": {"method": "r²SCAN+rVV10", "program": "our DFT code", "energy_above_hull_meV_per_atom": 24, "magnetic_order": "none"}, "run_times": {"this_property": ["Our DFT code, r²SCAN+rVV10 single point with Bader charges (6 atoms, 576 k-points): 15 s on 4 vCPUs (AMD EPYC)."]}}